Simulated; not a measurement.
{"formula": "Sr2SbAs2", "space_group": "P4/mbm", "property": "electric field gradients and quadrupole couplings", "method": {"name": "r²SCAN+rVV10", "program": "dft", "known_error": "In our tests on 74 crystals, 83 quadrupole couplings of various elements lay typically 10% from the measured ones, and within 25% four times in five, though small ones can be far off."}, "notes": ["The gradients are for atoms at rest. Vzz is the tensor's principal value of largest size. A coupling is the size of eQVzz/h, for the isotope's tabulated quadrupole moment Q (Stone, IAEA, INDC(NDS)-0833, 2021).", "Spin–orbit coupling is left out, which can move the gradients at and beside Sb. In our tests it moved some heavy elements' by next to nothing, and Bi's in Bi₂Se₃ by over half."], "caution": "Some of these results are doubtful; see the notes after them.", "structure": {"cell": {"a": 7.994, "c": 4.309}, "sites": [["Sr", "4g", 0.1518, 0.6518, 0], ["Sb", "2b", 0, 0, 0.5], ["As", "4h", 0.3423, 0.8423, 0.5]], "relaxed_in": "r²SCAN+rVV10", "starting_structure": "a calculated one from the Alexandria database"}, "values": {"sites": {"Sr": {"Vzz_1e21_V_per_m2": -4.59, "asymmetry": 0.96, "isotope": "87Sr", "quadrupole_coupling_size_MHz": 33.9, "highest_NQR_line_MHz": 5.2}, "Sb": {"Vzz_1e21_V_per_m2": -33.3, "asymmetry": 0.0, "isotope": "121Sb", "quadrupole_coupling_size_MHz": 438, "highest_NQR_line_MHz": 131}, "As": {"Vzz_1e21_V_per_m2": 21.9, "asymmetry": 0.11, "Vzz_axis": "at right angles to c", "isotope": "75As", "quadrupole_coupling_size_MHz": 165, "highest_NQR_line_MHz": 82.5}}}, "ground_state": {"method": "r²SCAN+rVV10", "program": "dft", "energy_above_hull_meV_per_atom": 107, "magnetic_order": "none"}, "notes_on_the_results": {"notes": ["Among the atoms of As, Vzz lies along 2 different directions.", "By Löwdin's projections, As's p orbital along the axis of Vzz holds 1.06 electrons, and the two across it 1.35 each on average. These counts move charge from anions to cations, so they compare only between sites with like neighbours, and to about 0.03 electron. In our tests such counts followed large changes of a gradient, but not always those of about 10%.", "At Sr and Sb, a coarser mesh of k-points may change the gradient by up to a quarter, or by 0.04 × 10²¹ V/m² where it is small.", "Where the asymmetry is near 1, Vzz's sign and axis say little."]}, "run_times": {"this_property": ["r²SCAN+rVV10 single point with electric field gradients, 2 runs (10 atoms): 12 s (1,440 k-points) and 12 s (640 k-points) on 16 vCPUs.", "r²SCAN+rVV10 single point (10 atoms, 350 k-points): 49 s on 4 vCPUs (Intel Xeon).", "Together these used 9.7 vCPU-minutes."]}}